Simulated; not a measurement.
{"formula": "RbBH4", "space_group": "F-43m", "property": "the elastic constants, and the bulk, shear and Young's moduli, in HSE06", "method": {"name": "small strains in HSE06, starting from the crystal as relaxed in HSE06", "program": "dft", "run_in": "HSE06", "as_run": ["The DFT code strained the relaxed crystal in HSE06. Its stresses are corrected for a coarse k-mesh by runs of r²SCAN."], "in_general": "The crystal is relaxed in HSE06, with D3 dispersion if its ground state is in HSE06+D3 or has layers, chains or molecules, and strained slightly along each independent direction, in its magnetic order. Each cell's atoms are relaxed on a coarse k-mesh, and r²SCAN's change of stress on a fine one corrects for that, except in magnetic, correlated or nearly gapless insulators. The moduli are Hill's means at 0 K. The DFT code relaxes the crystal and each strained cell's atoms, and gives the stresses. Our own scripts combine them and fit the constants.", "caveats": ["At room temperature it is cubic, with its BH₄ ions oriented at random. This is an ordered cubic model, in which they all have the same orientation."]}, "notes": ["The DFT code strained the relaxed crystal in HSE06. Its stresses are corrected for a coarse k-mesh by runs of r²SCAN."], "structure": {"cell": {"a": 6.988}, "sites": [["Rb", "4a", 0, 0, 0], ["B", "4b", 0.5, 0.5, 0.5], ["H", "16e", 0.3987, 0.3987, 0.3987]], "relaxed_in": "HSE06", "starting_structure": "a calculated one from the Materials Project"}, "values": {"bulk_modulus_in_HSE06_in_GPa": 13, "shear_modulus_in_HSE06_in_GPa": 8, "Young's_modulus_in_HSE06_in_GPa": 19}, "notes_on_the_results": {"notes": ["Elastic constants in GPa (atoms relaxed under strains of about 1%): C₁₁ = 28.7, C₁₂ = 4.8, C₄₄ = 5.6.", "A polycrystal, by Hill's mean: bulk modulus 12.8 GPa, shear modulus 7.7 GPa, Young's modulus 19.1 GPa, Poisson's ratio 0.25.", "Held at HSE06's lattice and not its own, and with its atoms relaxed, r²SCAN gives a bulk modulus of 12.8 GPa and a shear modulus of 8.2 GPa."]}, "run_times": {"this_calculation": ["r²SCAN relaxation in a fixed cell for the elastic constants, 3 runs (6 atoms, 6×6×6 k-mesh): from 6 s (1 step) to 10 s (3 steps) on 4 vCPUs (Intel Xeon), summing to 25 s.", "HSE06 relaxation in a fixed cell for the elastic constants, 2 runs (6 atoms, 4×4×4 k-mesh, 3 steps): 6 to 8 s each on 16 vCPUs.", "r²SCAN single point for the elastic constants, 4 runs (6 atoms): from 6 s (4×4×4 k-mesh) to 7 s (6×6×6 k-mesh) on 4 vCPUs (Intel Xeon), summing to 27 s.", "Together these used 7.2 vCPU-minutes."]}}